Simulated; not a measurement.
{"formula": "NaEu(CO3)2", "space_group": "Pmc2_1", "property": "phonon spectrum", "method": {"name": "harmonic phonons by finite displacements in r²SCAN", "program": "Our DFT code for the forces and phonopy 4.13 for the interpolation, with our own scripts for the force constants and sums", "known_error": "In our tests of r²SCAN, 11 of 136 crystals with a measured structure had an imaginary mode, and in 7 crystals whose lowest mode was at 20i to 73i cm⁻¹, VASP's lay within 9 cm⁻¹ of it."}, "notes": ["The force constants are from frozen waves at 8 distinct wavevectors, on a superlattice that is at least 10 Å across. The softest waves were calculated again with more k-points.", "The zone's boundary is listed only where a wave doubles the cell.", "The dispersion's lines are in the reciprocal axes of the conventional cell, and run from Γ up to the wave that doubles the primitive cell. A point with * is interpolated, which is least sure for the lowest branches, and can make a real mode imaginary. Without the LO–TO splitting, its longitudinal modes may be too low at ζ = 0, and any interpolated point is less sure.", "A negative frequency is an imaginary one.", "Wavevectors q are in the reciprocal axes of the conventional cell.", "The remaining notes are on the crystal's structure and ground state.", "r²SCAN puts Eu's filled 4f levels too high, which narrows the gap of a compound of divalent Eu or closes it, and its volume can be 5% too small. It also binds trivalent Eu too weakly, by about 0.6 eV for each Eu atom beyond its usual error, in our test against measurement.", "Beside the open 4f shell of trivalent Ce, Eu or Yb, the gap in r²SCAN usually opens at the 4f levels, and was 4 to 8 times too narrow in our tests on five oxides.", "r²SCAN can choose the wrong magnetic order, or give one to a crystal that really has none."], "caution": "Some of these results are doubtful; see the notes after them.", "structure": {"cell": {"a": 5.11, "b": 6.359, "c": 6.996}, "sites": [["Na", "2a", 0, 0.0288, 0], ["Eu", "2b", 0.5, 0.3643, 0.3057], ["C", "2a", 0, 0.4729, 0.9724], ["C", "2b", 0.5, 0.082, 0.7166], ["O", "2a", 0, 0.3466, 0.3923], ["O", "2b", 0.5, 0.2658, 0.6412], ["O", "4c", 0.2207, 0.3823, 0.0064], ["O", "4c", 0.2876, 0.0164, 0.2531]], "relaxed_in": "r²SCAN", "starting_structure": "a guess, made by putting other elements into another crystal's structure, and relaxing or resizing it with learned potentials"}, "values": {"has_imaginary_modes": true, "most_imaginary_frequency_cm-1": -39, "most_imaginary_at": "Γ", "highest_frequency_cm-1": 1523, "optical_frequencies_at_gamma_cm-1": [-39, 90, 95, 104, 109, 115, 130, 136, 148, 151, 160, 166, 178, 179, 179, 186, 192, 200, 200, 203, 213, 222, 235, 242, 250, 251, 257, 260, 262, 283, 286, 303, 310, 645, 646, 672, 677, 707, 709, 724, 726, 844, 857, 859, 869, 1080, 1083, 1100, 1103, 1409, 1409, 1437, 1453, 1455, 1456, 1466, 1504], "frequencies_at_zone_boundary_cm-1": {"q = (1/2, 1/2, 0)": [28, 82, 97, 101, 103, 117, 119, 124, 133, 145, 150, 152, 159, 165, 170, 175, 185, 186, 201, 205, 214, 219, 223, 228, 228, 239, 244, 246, 247, 252, 271, 291, 293, 294, 301, 302, 648, 651, 673, 678, 713, 718, 721, 722, 844, 857, 858, 868, 1077, 1077, 1095, 1096, 1418, 1419, 1437, 1444, 1455, 1459, 1509, 1523], "q = (0, 1/2, 0)": [43, 49, 56, 60, 65, 96, 111, 114, 127, 134, 141, 142, 145, 157, 162, 164, 176, 186, 187, 198, 202, 203, 213, 220, 227, 229, 243, 254, 259, 261, 266, 268, 278, 282, 285, 311, 646, 646, 672, 678, 707, 709, 723, 726, 844, 857, 859, 869, 1082, 1083, 1100, 1102, 1402, 1413, 1438, 1453, 1456, 1465, 1493, 1508], "q = (1/2, 0, 0)": [48, 74, 77, 93, 108, 109, 117, 121, 127, 138, 141, 144, 144, 168, 179, 185, 185, 197, 200, 201, 206, 209, 220, 226, 227, 249, 252, 254, 260, 260, 270, 278, 291, 293, 301, 304, 648, 651, 673, 677, 715, 718, 721, 723, 844, 857, 858, 868, 1077, 1077, 1095, 1095, 1424, 1439, 1442, 1447, 1459, 1478, 1487, 1497], "q = (0, 1/2, 1/2)": [50, 50, 73, 73, 85, 85, 115, 115, 133, 133, 140, 140, 146, 146, 166, 166, 184, 184, 200, 200, 201, 201, 209, 209, 217, 217, 250, 250, 254, 254, 267, 267, 282, 282, 304, 304, 646, 646, 675, 675, 708, 708, 725, 725, 852, 852, 864, 864, 1082, 1082, 1102, 1102, 1407, 1407, 1452, 1452, 1461, 1461, 1494, 1494], "q = (0, 0, 1/2)": [50, 50, 68, 68, 84, 84, 98, 98, 137, 137, 142, 142, 149, 149, 157, 157, 185, 185, 188, 188, 191, 191, 218, 218, 222, 222, 245, 245, 254, 254, 279, 279, 283, 283, 303, 303, 646, 646, 675, 675, 708, 708, 725, 725, 852, 852, 864, 864, 1083, 1083, 1100, 1100, 1409, 1409, 1452, 1452, 1456, 1456, 1483, 1483], "q = (1/2, 0, 1/2)": [66, 66, 90, 90, 101, 101, 120, 120, 128, 128, 151, 151, 158, 158, 182, 182, 182, 182, 209, 209, 210, 210, 225, 225, 233, 233, 241, 241, 265, 265, 276, 276, 294, 294, 301, 301, 650, 650, 675, 675, 716, 716, 722, 722, 852, 852, 863, 863, 1077, 1077, 1095, 1095, 1440, 1440, 1453, 1453, 1463, 1463, 1479, 1479], "q = (1/2, 1/2, 1/2)": [92, 92, 94, 94, 112, 112, 119, 119, 126, 126, 165, 165, 166, 166, 172, 172, 176, 176, 199, 199, 204, 204, 223, 223, 235, 235, 250, 250, 262, 262, 278, 278, 291, 291, 299, 299, 650, 650, 675, 675, 716, 716, 721, 721, 852, 852, 863, 863, 1077, 1077, 1096, 1096, 1418, 1418, 1438, 1438, 1482, 1482, 1494, 1494]}, "dispersion_cm-1": {"(ζ, 0, 0)": {"ζ = 0": [-39, 0, 0, 0, 90, 95, 104, 109, 115, 130, 136, 148, 151, 160, 166, 178, 179, 179, 186, 192, 200, 200, 203, 213, 222, 235, 242, 250, 251, 257, 260, 262, 283, 286, 303, 310, 645, 647, 672, 677, 707, 709, 724, 726, 844, 857, 859, 869, 1080, 1083, 1100, 1103, 1409, 1409, 1437, 1453, 1455, 1456, 1466, 1504], "ζ = 1/4*": [36, 42, 80, 82, 95, 98, 105, 106, 135, 136, 143, 144, 154, 161, 172, 178, 185, 186, 192, 193, 201, 206, 214, 221, 230, 231, 234, 249, 254, 268, 269, 280, 281, 290, 302, 303, 647, 649, 673, 677, 712, 713, 723, 725, 844, 857, 858, 869, 1078, 1080, 1098, 1098, 1417, 1435, 1443, 1448, 1455, 1457, 1487, 1492], "ζ = 1/2": [48, 74, 77, 93, 108, 109, 117, 121, 127, 138, 141, 144, 144, 168, 179, 185, 185, 197, 200, 201, 206, 209, 220, 226, 227, 249, 252, 254, 260, 260, 270, 278, 291, 293, 301, 304, 648, 651, 673, 677, 715, 718, 721, 723, 844, 857, 858, 868, 1077, 1077, 1095, 1095, 1424, 1439, 1442, 1447, 1459, 1478, 1487, 1497]}, "(0, ζ, 0)": {"ζ = 0": [-39, 0, 0, 0, 90, 95, 104, 109, 115, 130, 136, 148, 151, 160, 166, 178, 179, 179, 186, 192, 200, 200, 203, 213, 222, 235, 242, 250, 251, 257, 260, 262, 283, 286, 303, 310, 645, 647, 672, 677, 707, 709, 724, 726, 844, 857, 859, 869, 1080, 1083, 1100, 1103, 1409, 1409, 1437, 1453, 1455, 1456, 1466, 1504], "ζ = 1/4*": [-10, 37, 39, 59, 83, 84, 102, 111, 123, 127, 143, 147, 151, 159, 162, 168, 178, 186, 188, 196, 199, 200, 204, 214, 229, 236, 246, 249, 257, 258, 258, 263, 281, 286, 296, 310, 645, 646, 672, 678, 707, 709, 723, 726, 844, 857, 859, 869, 1080, 1084, 1101, 1102, 1405, 1413, 1437, 1453, 1455, 1466, 1472, 1509], "ζ = 1/2": [43, 49, 56, 60, 65, 96, 111, 114, 127, 134, 141, 142, 145, 157, 162, 164, 176, 186, 187, 198, 202, 203, 213, 220, 227, 229, 243, 254, 259, 261, 266, 268, 278, 282, 285, 311, 646, 646, 672, 678, 707, 709, 723, 726, 844, 857, 859, 869, 1082, 1083, 1100, 1102, 1402, 1413, 1438, 1453, 1456, 1465, 1493, 1508]}, "(0, 0, ζ)": {"ζ = 0": [-39, 0, 0, 0, 90, 95, 104, 109, 115, 130, 136, 148, 151, 160, 166, 178, 179, 179, 186, 192, 200, 200, 203, 213, 222, 235, 242, 250, 251, 257, 260, 262, 283, 286, 303, 310, 645, 647, 672, 677, 707, 709, 724, 726, 844, 857, 859, 869, 1080, 1083, 1100, 1103, 1409, 1409, 1437, 1453, 1455, 1456, 1466, 1504], "ζ = 1/4*": [16, 29, 36, 56, 85, 94, 103, 104, 123, 134, 136, 145, 157, 161, 162, 165, 168, 181, 190, 192, 196, 211, 212, 212, 215, 227, 239, 248, 251, 256, 268, 281, 282, 283, 301, 308, 645, 646, 673, 676, 707, 709, 725, 726, 846, 857, 860, 868, 1081, 1083, 1100, 1102, 1409, 1409, 1442, 1454, 1456, 1462, 1465, 1499], "ζ = 1/2": [50, 50, 68, 68, 84, 84, 98, 98, 137, 137, 142, 142, 149, 149, 157, 157, 185, 185, 188, 188, 191, 191, 218, 218, 222, 222, 245, 245, 254, 254, 279, 279, 283, 283, 303, 303, 646, 646, 675, 675, 708, 708, 725, 725, 852, 852, 864, 864, 1083, 1083, 1100, 1100, 1409, 1409, 1452, 1452, 1456, 1456, 1483, 1483]}}, "density_of_states": {"bin_width_cm-1": 100, "percent_of_modes": [9, 24, 24, 2, 0, 0, 7, 7, 7, 0, 6, 1, 0, 0, 12, 1], "percent_imaginary": 0.1}, "mean_frequency_cm-1": null, "zero_point_energy_meV_per_atom": null, "vibrational_entropy_J_per_K_mol_atoms": null, "isochoric_heat_capacity_J_per_K_mol_atoms": null}, "ground_state": {"method": "r²SCAN", "program": "our DFT code", "energy_above_hull_meV_per_atom": 0, "magnetic_order": "ferromagnetic"}, "notes_on_the_results": {"notes": ["With so small a gap the electrons are smeared by 0.15 eV, as a metal's are, which can put some of them across it.", "The band gap in r²SCAN is too small for Born charges, so the LO–TO splitting is left out near Γ, and the top of each band of modes may be too low. So may the highest frequency, and any gap between the bands may be too wide or not be real.", "There are imaginary modes at 1 of the 8 wavevectors that were calculated. The lowest calculated mode is 39i cm⁻¹ at Γ. It has 87% of its kinetic energy on O and 10% on Na. O moves furthest. So the crystal would distort at 0 K, unless zero-point motion prevents it. Heat can make such a structure stable, which harmonic phonons can't show.", "The sums over the modes don't count as values, since they need every mode to be real. With every imaginary mode taken as a real one of the same size, the sums over the zone give a mean frequency of 527 cm⁻¹, a zero-point energy of 98.1 meV per atom, and at 298 K an entropy of 19.3 and a heat capacity of 16.2 J/(K·mol of atoms). The lowest gap in the spectrum runs from 311 to 645 cm⁻¹.", "The forces are those of its calculated ferromagnetic order at 0 K.", "The remaining notes are on the crystal's structure and ground state.", "Its Eu has a moment of about 6 μB, which marks it as trivalent, or nearly so. The real trivalent ion has no moment in its ground state, since its orbital moment, which is left out here, cancels its spin. r²SCAN also puts its one empty majority-spin 4f level at or just above the Fermi level, which closes any real gap or makes it far too narrow."]}, "run_times": {"this_property": ["Our DFT code, r²SCAN single point, 272 runs (spin-polarised): from 28 s (20 atoms, 192 k-points) to 21 min (40 atoms, 240 k-points) on 16 vCPUs, summing to 16 h.", "phonopy, phonon spectrum and thermal properties from given force constants (20 atoms): 1 s on 4 vCPUs (AMD EPYC).", "phonopy, phonon density of states from given force constants (20 atoms): 2 s on 4 vCPUs (AMD EPYC).", "phonopy, phonon dispersion from given force constants (20 atoms): 2 s on 4 vCPUs (AMD EPYC).", "Together these used 257 vCPU-hours."]}}